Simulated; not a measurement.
{"formula": "Mg2RuZn6", "space_group": "C2/m", "property": "Bader charges", "method": {"name": "r²SCAN, with Bader's analysis of the density", "program": "our DFT code", "known_error": "In our tests on over 100 crystals, our DFT code's and VASP's mean charges of an element differed by 0.01 e in the median, and by about 0.3 e at most, in perchlorates, where our DFT code's match a calculation with all the electrons."}, "notes": ["Sites are numbered by element in the order of the structure's list, and are given only where an element's atoms differ by 0.05 e or more.", "A Bader charge is not an oxidation state: in a salt it's usually smaller, and in an alloy it also counts how the atoms share the space.", "Our own script averages the atoms' charges, and gives any maximum of the density on a bond between two like atoms of a non-metal or metalloid to those atoms.", "Electrons between the atoms, as in an electride, count as an atom's unless the density has a maximum there."], "structure": {"cell": {"a": 8.879, "b": 5.122, "c": 6.577, "beta": 103.69}, "sites": [["Mg", "4i", 0.3462, 0, 0.0723], ["Ru", "2a", 0, 0, 0], ["Zn", "4i", 0.1119, 0, 0.6804], ["Zn", "8j", 0.1423, 0.2489, 0.3245]], "relaxed_in": "r²SCAN", "starting_structure": "a calculated one from the Alexandria database"}, "values": {"mean_charges_e": {"Mg": 1.58, "Ru": -1.7, "Zn": -0.24}, "charges_of_unlike_sites_e": {"Zn1": -0.28, "Zn2": -0.22}, "mean_basin_volumes_Å3": {"Mg": 6.5, "Ru": 26.8, "Zn": 17.6}}, "ground_state": {"method": "r²SCAN", "program": "our DFT code", "energy_above_hull_meV_per_atom": 84, "magnetic_order": "none"}, "run_times": {"this_property": ["Our DFT code, r²SCAN single point with Bader charges (9 atoms, 675 k-points): 15 s on 16 vCPUs (AMD EPYC)."]}}